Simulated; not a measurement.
{"formula": "SrGa4S7", "space_group": "Pmn2_1", "property": "Bader charges", "method": {"name": "r²SCAN, with Bader's analysis of the density", "program": "our DFT code", "known_error": "In our tests on over 100 crystals, our DFT code's and VASP's mean charges of an element differed by 0.01 e in the median, and by about 0.3 e at most, in perchlorates, where our DFT code's match a calculation with all the electrons."}, "notes": ["A Bader charge is not an oxidation state: in a salt it's usually smaller, and in an alloy it also counts how the atoms share the space.", "Our own script averages the atoms' charges, and gives any maximum of the density on a bond between two like atoms of a non-metal or metalloid to those atoms.", "The remaining notes are on the crystal's structure and ground state.", "The gap in r²SCAN is typically 20 to 30% too narrow, by our tests."], "structure": {"cell": {"a": 14.914, "b": 6.259, "c": 5.973}, "sites": [["Sr", "2a", 0, 0.1143, 0], ["Ga", "4b", 0.1202, 0.6623, 0.3184], ["Ga", "4b", 0.2485, 0.179, 0.3318], ["S", "2a", 0, 0.8493, 0.4411], ["S", "4b", 0.1141, 0.3153, 0.4182], ["S", "4b", 0.1168, 0.7036, 0.9401], ["S", "4b", 0.2484, 0.1774, 0.941]], "relaxed_in": "r²SCAN", "starting_structure": "a calculated one from the Alexandria database"}, "values": {"mean_charges_e": {"Sr": 1.64, "Ga": 1.31, "S": -0.98}, "mean_basin_volumes_Å3": {"Sr": 22.8, "Ga": 12.2, "S": 29.6}}, "ground_state": {"method": "r²SCAN", "program": "our DFT code", "energy_above_hull_meV_per_atom": 37, "magnetic_order": "none"}, "run_times": {"this_property": ["Our DFT code, r²SCAN single point with Bader charges (24 atoms, 80 k-points): 21 s on 16 vCPUs (AMD EPYC)."]}}